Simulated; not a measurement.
{"formula": "Na2FeAtO6", "space_group": "P2_1/c", "property": "electric field gradients and quadrupole couplings", "method": {"name": "r²SCAN+U (U = 2.5 eV on Fe)", "program": "dft", "known_error": "In our tests on 74 crystals, none a known magnet or with a U, 83 quadrupole couplings lay typically 10% from the measured ones, but small ones can be far off, and in four salts with nearly degenerate d orbitals Fe's Mössbauer splittings were mostly 1.6 to 3 times too large."}, "notes": ["The gradients are for atoms at rest. Vzz is the tensor's principal value of largest size. A coupling is the size of eQVzz/h, for the isotope's tabulated quadrupole moment Q (Stone, IAEA, INDC(NDS)-0833, 2021). A site's number counts its element's sites in the structure's order.", "Spin–orbit coupling is left out, which can move the gradients at and beside At. In our tests it moved some heavy elements' by next to nothing, and Bi's in Bi₂Se₃ by over half.", "We haven't compared a gradient at At with measurement, so the known error doesn't cover it.", "The remaining notes are on the crystal's structure and ground state.", "Nearly all the compounds of At from which the hull is built are copies of like elements' compounds, so a missing competing phase is likelier than usual.", "Spin–orbit coupling, left out unless a result names it, is strong in At. In our r²SCAN tests it raised four astatides' formation energies by 0.2 eV per At atom, lowered KAtF₄'s by as much, and narrowed the astatides' gaps by up to 0.9 eV.", "In our tests on oxides, the gap in r²SCAN with a U missed measured ones by 0.5 eV on average, and was about as often too wide as too narrow.", "r²SCAN+U can choose the wrong magnetic order, or give one to a crystal that really has none."], "caution": "Some of these results are doubtful; see the notes after them.", "structure": {"cell": {"a": 5.448, "b": 5.519, "c": 9.468, "beta": 124.92}, "sites": [["Na", "4e", 0.239, 0.0415, 0.7485], ["Fe", "2a", 0, 0, 0], ["At", "2d", 0.5, 0, 0.5], ["O", "4e", 0.1586, 0.2072, 0.4551], ["O", "4e", 0.2504, 0.7052, 0.4538], ["O", "4e", 0.3387, 0.0248, 0.2498]], "relaxed_in": "r²SCAN+U (U = 2.5 eV on Fe)", "starting_structure": "a guess, made by putting other elements into another crystal's structure, with its cell estimated from like compounds, by learned potentials and a fit to DFT's volumes"}, "values": {"sites": {"Na": {"Vzz_1e21_V_per_m2": -0.76, "asymmetry": 0.37, "isotope": "23Na", "quadrupole_coupling_size_MHz": 1.92, "highest_NQR_line_MHz": 0.984}, "Fe": {"Vzz_1e21_V_per_m2": -0.73, "asymmetry": 0.82}, "At": {"Vzz_1e21_V_per_m2": 4.13, "asymmetry": 0.42}, "O1": {"Vzz_1e21_V_per_m2": 15.8, "asymmetry": 0.09, "isotope": "17O", "quadrupole_coupling_size_MHz": 9.8, "highest_NQR_line_MHz": 2.94}, "O2": {"Vzz_1e21_V_per_m2": 16.3, "asymmetry": 0.09, "isotope": "17O", "quadrupole_coupling_size_MHz": 10.1, "highest_NQR_line_MHz": 3.02}, "O3": {"Vzz_1e21_V_per_m2": 15.6, "asymmetry": 0.14, "isotope": "17O", "quadrupole_coupling_size_MHz": 9.66, "highest_NQR_line_MHz": 2.89}}}, "ground_state": {"method": "r²SCAN+U", "program": "dft", "energy_above_hull_meV_per_atom": 66, "magnetic_order": "antiferromagnetic"}, "notes_on_the_results": {"notes": ["The gradients are those of the magnetic state, whose order, uneven filling of the orbitals or slight distortion can give a site a gradient or an asymmetry that the structure's symmetry forbids. Where it makes a site's atoms differ, the largest is given. Vzz runs from −0.76 to −0.72 at Na, from −2.34 to +4.13 at At, from +15.3 to +15.8 at O1 and from +15.7 to +16.3 at O2. An NQR line leaves out the hyperfine field of that order, which would split it.", "Where the asymmetry is near 1, Vzz's sign and axis say little.", "The remaining notes are on the crystal's structure and ground state.", "The ground state's band edges weren't searched for again with spin–orbit coupling, so its gap with that may be too wide."]}, "run_times": {"this_property": ["r²SCAN+U single point with electric field gradients (40 atoms, 90 k-points, spin-polarised): 55 s on 16 vCPUs (Intel Xeon)."]}}